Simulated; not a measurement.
{"formula": "K3BiF7", "space_group": "Cm", "property": "effective masses", "method": {"name": "r²SCAN without spin–orbit coupling or phonons, as the bare bands' conductivity masses, averaged over each edge's carriers at 300 K", "program": "The DFT code and BoltzTraP2 26.3.1"}, "notes": ["A carrier's mass is the harmonic mean over directions.", "The distance to the next band is the least at one k-point, among the states within 0.1 eV of the edge.", "The moments are held in their order, which a real crystal may have lost at 300 K. Another order, even of nearly the same energy, can halve or double a heavy mass.", "Values are capped at 50 mₑ. A heavier mass is only rough, and the interpolation's noise can make it far too light.", "The remaining notes are on the crystal's structure and ground state.", "r²SCAN can choose the wrong magnetic order, or give one to a crystal that really has none."], "caution": "Some of these results are doubtful; see the notes after them.", "structure": {"cell": {"a": 8.839, "b": 8.447, "c": 6.765, "beta": 127.17}, "sites": [["K", "2a", 0, 0, 0], ["K", "4b", -0.0012, 0.2694, 0.4351], ["Bi", "2a", 0.4517, 0, 0.8845], ["F", "2a", 0.1602, 0, 0.5069], ["F", "2a", 0.3145, 0, 0.0647], ["F", "2a", 0.6317, 0, 0.7677], ["F", "4b", 0.1459, 0.3389, 0.1862], ["F", "4b", 0.3844, 0.2419, 0.7283]], "relaxed_in": "r²SCAN", "starting_structure": "a calculated one from the Alexandria database"}, "values": {"electron_mass_mₑ": 27, "electron_masses_by_direction_mₑ": {"at 8° from a": 16, "at 8° from the normal to the ab plane": 30, "along b": "over 50"}, "electron_density_of_states_mass_mₑ": 10, "effective_density_of_conduction_states_at_300_K_per_cm3": 8.5e+20, "distance_to_the_next_conduction_band_of_its_spin_eV": "over 5", "hole_mass_mₑ": 19, "hole_masses_by_direction_mₑ": {"at 16° from the normal to the bc plane": 14, "at 16° from c": 21, "along b": 26}, "hole_density_of_states_mass_mₑ": 17, "effective_density_of_valence_states_at_300_K_per_cm3": 1.7e+21, "distance_to_the_next_valence_band_of_its_spin_eV": 1.48}, "ground_state": {"method": "r²SCAN", "program": "dft", "energy_above_hull_meV_per_atom": 45, "magnetic_order": "antiferromagnetic"}, "notes_on_the_results": {"notes": ["Electrons: 16.5 mₑ at 8° from a, 29.6 at 8° from the normal to the ab plane and 66 along b, with a harmonic mean of 27.3. Their density-of-states mass, with all bands and valleys, is 10.5 mₑ. At the edge's own wavevector, the next band of its spin lies 5.75 eV higher. Among the states within 0.1 eV of the edge, that vertical distance falls to about 5.34 eV.", "The gap of these bands, 0.56 eV, is well under HSE06's, 1.43, so their edges may be other states than the real ones, or have other shapes.", "The magnetic cell is twice as large as the crystal's primitive cell. That folds the bands, so the next band can be the same one, brought from another wavevector.", "The remaining notes are on the crystal's structure and ground state.", "Each spin is spread over several atoms or lies between them. The spin density's absolute value adds up to 1.08 μB per formula unit, and the moments within atomic spheres, without their signs, to 0.86. The state that counts as parallel spins has a net moment of 1.00 μB per formula unit.", "Where a spin is spread over several atoms, as here, the gap in r²SCAN was typically about half of HSE06's in our tests.", "By the formula's charges, its Bi has a partly filled s shell, so in the real crystal those ions may split into two valences, and have no moments. In our tests the lowest forms of BaBiO₃, SrBiO₃ and BiO₂ had two Bi sites and no moments."], "on_the_method": {"known_error": "We have no test on magnets or on bands as narrow as its electrons' and holes', whose masses depend strongly on the functional, and whose real carriers often hop as small polarons."}}, "run_times": {"this_property": ["r²SCAN single point with band energies, 2 runs (22 atoms, 108 k-points, spin-polarised): 2.6 min (bands at 1 k-point) and 3.3 min (bands at 44 k-points) on 4 vCPUs (Intel Xeon).", "r²SCAN single point with band energies, 3 runs (22 atoms, 108 k-points, spin-polarised): from 2.8 min (bands at 320 k-points) to 8.8 min (bands at 227 k-points) on 16 vCPUs (Intel Xeon), summing to 15 min.", "BoltzTraP2, band interpolation and Boltzmann transport (22 atoms, 4 bands, 231 irreducible k-points): 5 s on 4 vCPUs (AMD EPYC).", "Together these used 4.3 vCPU-hours."]}}